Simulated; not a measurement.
{"formula": "LiCdAsS4", "space_group": "I-4", "property": "electric field gradients and quadrupole couplings", "method": {"name": "r²SCAN+rVV10", "program": "dft", "known_error": "In our tests on 74 crystals, 83 quadrupole couplings of various elements lay typically 10% from the measured ones, and within 25% four times in five, though small ones can be far off."}, "notes": ["The gradients are for atoms at rest. Vzz is the tensor's principal value of largest size. A coupling is the size of eQVzz/h, for the isotope's tabulated quadrupole moment Q (Stone, IAEA, INDC(NDS)-0833, 2021).", "The remaining notes are on the crystal's structure and ground state.", "The gap in r²SCAN+rVV10 is typically 20 to 30% too narrow, by our tests."], "values": {"sites": {"Li": {"Vzz_1e21_V_per_m2": 0.037, "asymmetry": 0.0, "isotope": "7Li", "quadrupole_coupling_size_MHz": 0.035, "highest_NQR_line_MHz": 0.018}, "Cd": {"Vzz_1e21_V_per_m2": 4.61, "asymmetry": 0.0}, "As": {"Vzz_1e21_V_per_m2": 0.62, "asymmetry": 0.0, "Vzz_axis": "along c", "isotope": "75As", "quadrupole_coupling_size_MHz": 4.64, "highest_NQR_line_MHz": 2.32}, "S": {"Vzz_1e21_V_per_m2": 20.8, "asymmetry": 0.41, "isotope": "33S", "quadrupole_coupling_size_MHz": 34.9, "highest_NQR_line_MHz": 17.9}}}, "structure": {"cell": {"a": 5.996, "c": 9.309}, "sites": [["Li", "2a", 0, 0, 0], ["Cd", "2b", 0, 0, 0.5], ["As", "2c", 0, 0.5, 0.25], ["S", "8g", 0.2144, 0.2687, 0.1348]], "relaxed_in": "r²SCAN+rVV10", "starting_structure": "a calculated one from the Alexandria database"}, "ground_state": {"method": "r²SCAN+rVV10", "program": "dft", "energy_above_hull_meV_per_atom": 45, "magnetic_order": "none"}, "notes_on_the_results": {"notes": ["By Löwdin's projections, As's p orbital along the axis of Vzz holds 0.94 electrons, and the two across it 0.90 each on average. These counts move charge from anions to cations, so they compare only between sites with like neighbours, and to about 0.03 electron. In our tests an imbalance of under 0.2 electron followed the gradient poorly."]}, "run_times": {"this_property": ["r²SCAN+rVV10 single point with electric field gradients (7 atoms, 245 k-points): 45 s on 4 vCPUs (Intel Xeon).", "r²SCAN+rVV10 single point (7 atoms, 245 k-points): 45 s on 4 vCPUs (Intel Xeon).", "Together these used 6.0 vCPU-minutes."]}}